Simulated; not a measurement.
{"formula": "CaSb2Te4", "space_group": "R-3m", "property": "band gap", "method": {"name": "HSE06, without phonons or spin–orbit coupling, but for the values that name the coupling", "program": "dft"}, "notes": ["The change that spin–orbit coupling makes to the gap is from HSE06 made self-consistent with it.", "The gap with the coupling is the one to compare with measurement.", "In our tests on 16 gaps under 4 eV, HSE06 with the coupling was 0.2 eV narrower than measured on average, and it can be 1 eV narrower in an ionic crystal.", "The remaining notes are on the crystal's structure and ground state.", "The ground state's two gaps alone don't show whether spin–orbit coupling has inverted the bands."], "values": {"band_gap_eV": 0.87, "gap_type": "direct", "valence_top_at": "Γ", "conduction_bottom_at": "Γ", "least_direct_gap_eV": 0.87, "band_gap_with_spin_orbit_eV": 0.51, "least_direct_gap_with_spin_orbit_eV": 0.51}, "structure": {"cell": {"a": 4.341, "c": 42.361}, "sites": [["Ca", "3a", 0, 0, 0], ["Sb", "6c", 0, 0, 0.4254], ["Te", "6c", 0, 0, 0.1309], ["Te", "6c", 0, 0, 0.2885]], "relaxed_in": "r²SCAN+rVV10", "starting_structure": "a calculated one, made by putting other elements into a structure from the Materials Project or the Crystallography Open Database and relaxing it with the learned potential PET-OMat"}, "ground_state": {"method": "r²SCAN+rVV10", "program": "dft", "energy_above_hull_meV_per_atom": 39, "band_gap_eV": 0.67, "band_gap_with_spin_orbit_eV": 0.34, "magnetic_order": "none"}, "notes_on_the_results": {"on_the_method": {"known_error": "In our tests on 27 semiconductors to which it gave under 1 eV, HSE06 missed the measured gap by 0.2 eV on average."}}, "run_times": {"this_property": ["HSE06 single point with band energies (7 atoms, 100 k-points, bands at 3 k-points): 41 s on 16 vCPUs (Intel Xeon).", "HSE06+SOC single point (7 atoms, 100 k-points): 2.4 min on 16 vCPUs (Intel Xeon).", "Together these used 49 vCPU-minutes."]}}